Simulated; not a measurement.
{"formula": "MnCr2GeTe6", "space_group": "R3", "property": "band gap", "method": {"name": "HSE06, without phonons or spin–orbit coupling", "program": "dft", "known_error": "In our tests HSE06 left no gap in two magnets that are measured to have one of about 1 eV or more."}, "notes": ["The calculation keeps the crystal's symmetry, so it could miss a gap that needs orbitals or charges to order, or atoms to pair.", "The remaining notes are on the crystal's structure and ground state.", "r²SCAN+rVV10 can give a metal moments that are too large, or that the real one lacks, and can choose the wrong order."], "values": {"band_gap_eV": 0.0}, "structure": {"cell": {"a": 6.987, "c": 18.634}, "sites": [["Mn", "3a", 0, 0, 0], ["Cr", "3a", 0, 0, 0.193], ["Cr", "3a", 0, 0, 0.6894], ["Ge", "3a", 0, 0, 0.4951], ["Te", "9b", 0.0199, 0.6707, 0.2645], ["Te", "9b", 0.0374, 0.3549, 0.7619]], "relaxed_in": "r²SCAN+rVV10", "starting_structure": "a calculated one from the Alexandria database"}, "ground_state": {"method": "r²SCAN+rVV10", "program": "dft", "energy_above_hull_meV_per_atom": 92, "band_gap_eV": 0.0, "band_gap_with_spin_orbit_eV": 0.0, "magnetic_order": "ferromagnetic"}, "notes_on_the_results": {"notes": ["Neither spin has a gap at the Fermi level in HSE06."]}, "run_times": {"this_property": ["HSE06 single point with band energies, 2 runs (10 atoms, 4×4×4 k-mesh, bands at 4 k-points, spin-polarised): 1.7 to 2.1 min each on 16 vCPUs.", "PBEsol+U single point, 6 runs (10 atoms, 16 k-points, spin-polarised): 12 to 28 s each on 4 vCPUs (Intel Xeon), summing to 2.3 min.", "PBEsol+U search for the lowest filling of the orbitals (10 atoms, 16 k-points, spin-polarised, light settings): 29 s on 4 vCPUs (Intel Xeon).", "Together these used 73 vCPU-minutes."]}}